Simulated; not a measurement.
{"fragment": "CH2OH", "formula": "CH3O", "covered_by": "Cl*, 10 in the cell, or 8.9 a nm²", "face": "Mo(110)", "about": "Part of a network of reactions for the thermal atomic layer deposition of Mo on itself. The slab was cut from the crystal at rev-vdW-DF2's lattice (a = 3.149 Å), and is 6.7 Å thick, with its lowest 50% of atoms held. In rev-vdW-DF2's tests of this slab with Cl, CO and an adatom, a finer k-mesh than the energies' moved an energy of adsorption by up to 0.03 eV (1.5%), a wider cell (where the site was the same) by 0.02 eV (0.8%), and more held layers by 0.02 eV (0.9%), where the percentages are of those energies' mean size. ", "method": "Plane-wave PAW DFT in our DFT code. rev-vdW-DF2 made the structures and vibrations, from starts that learned potentials proposed, and r²SCAN+rVV10, optB88-vdW and RPBE are single points on those structures. optB88-vdW is close kin to rev-vdW-DF2, so their agreement shows little. RPBE has no dispersion, so it binds large fragments too weakly, to the slab and to each other. A star marks what is adsorbed. Energies are electronic, with no zero-point energy unless they say so. PET-MAD ran with D3 dispersion. The slab is Mo64, with its lowest 32 atoms held, in a cell of 1.12 nm² by 22.5 Å, with a dipole correction. Its k-mesh is 2×2 shifted for structures and 3×3 for energies, which are extrapolated from a Gaussian smearing of 0.2 eV. Each energy had a search for lower electronic states. rev-vdW-DF2's also tested for a magnet, and the other methods have spin only where it found one. In a bond or a structure the slab's atoms are marked (s) and the layer's (l), and z is from the slab's highest atom under the layer alone. Atoms count as bonded within 1.22 times the sum of their covalent radii plus 0.1 Å, and hollows of different stacking aren't told apart. Wavenumbers are with the slab held still, so by the reduced mass the stretch of a bond to one of its atoms is too low, by up to about half where that atom is much the lighter. The layer is held still too, so the stretch of a heavy atom's bond to one of its light atoms can be several times too low. The layer's copies are spectators, and whatever the equation names is added to them. Every structure has that same count, which stay whole on the slab but are arranged anew, and its energy is taken against the layer alone, as its own search arranged it, which needn't be the lowest way. What is added can squeeze the spectators into the rest of a small cell, which can cost more than on a wide face at this coverage. Only a metal atom that is added, bare or in a complex, may bond to spectators, and not if one of its ligands is their like. Any other bond to one counts as another species, and so as another step. Whether such a layer would form, or last at a process's temperature, isn't tested here.", "the_layer_alone_in_rev-vdW-DF2": {"copies_by_their_bonds": {"Cl to 3 Mo": 10}}, "known_errors": ["Against 9 binding energies of H, O and small molecules on Ru, Rh and Ir, derived from measurements, the mean absolute error was 0.33 eV (29% of the mean size) in rev-vdW-DF2, 0.49 (43%) in r²SCAN+rVV10, 0.33 (29%) in optB88-vdW and 0.29 (25%) in RPBE. In rev-vdW-DF2, all of them were too strong. RPBE's error is mostly that of NH₃ and two alkanes, which it binds too weakly or not at all. In rev-vdW-DF2, 7 differences between them of over 0.2 eV (0.61 on average) were 25% off, and 100% had the right sign. So rev-vdW-DF2 missed our pass mark (0.2 eV and 25%, with differences under 50% off and 85% right in sign). Trends between faces are barely tested. No measured case had a halogen, a precursor or a large ligand, or was on Mo or a compound.", "That check is of clean faces. Among spectators only two values were checked, water's binding among O on Ru and CO's barrier to burning among O on Rh (with 0.44 of a layer, against the measured 0.5), and the mean absolute error was 0.18 eV (20% of the mean size) in rev-vdW-DF2, 0.33 (37%) in r²SCAN+rVV10, 0.18 (21%) in optB88-vdW and 0.27 (30%) in RPBE. These are too few for a pass.", "A lower arrangement may exist. A fragment that is no step's reactant has seldom had such a start.", "Of 161 random states and tops on covered faces, a search twice as long from another seed found one lower by over 0.1 eV for 29 (18%), by 1.12 eV at most, and only a higher one for 25. It found one for 1 of the 2 that had none.", "In 14 random cases with no spin in the narrower cells, VASP's r²SCAN+rVV10 gave the saddles' heights over their two ends within 0.008 eV of this program's on average (1.0% of their mean size), and 0.04 eV at worst."], "search": "The learned potential PET-MAD relaxed 72 starts, and then 32 changes to the lowest. Some were set aside, as it bonded to a spectator (15 starts). Another learned potential relaxed the lowest again. DFT relaxed 5 of the proposed structures.", "reaction": "CH4(g) + H2O(g) → CH2OH* + 1.5 H2(g)", "its_energy_eV": {"covered": {"rev-vdW-DF2": 2.18, "r²SCAN+rVV10": 2.24, "optB88-vdW": 2.16, "RPBE": 3.42, "range": "1.26 eV, 50% of their mean size (0.08 eV without RPBE)", "signs": "agree"}, "clean": {"rev-vdW-DF2": 0.48, "r²SCAN+rVV10": 0.46, "optB88-vdW": 0.48, "RPBE": 1.33}}, "rise_from_the_clean_face_eV": {"rev-vdW-DF2": 1.7, "r²SCAN+rVV10": 1.78, "optB88-vdW": 1.68, "RPBE": 2.09, "range": "0.41 eV, 23% of their mean size (0.10 eV without RPBE)", "signs": "agree"}, "in_rev-vdW-DF2": {"bonded": "C to 1 Mo; O to 1 Mo", "bonded_on_the_clean_face": "C to 2 Mo; O to 1 Mo", "bonds_to_the_slab_Å": {"C1–Mo(s)": [2.28], "O4–Mo(s)": [2.17]}, "own_bonds_Å": {"C1–H2": 1.1, "C1–H3": 1.1, "C1–O4": 1.47, "O4–H5": 0.99}, "bader_charge_e": -0.36, "bader_charges_e": {"C1": 0.11, "H2": 0.02, "H3": 0.03, "O4": -1.09, "H5": 0.58}, "work_function_eV": {"the_layer_alone": 4.63, "with_it": 4.47}, "wavenumbers_cm-1": "130 198 262 346 438 638 667 869 1065 1199 1224 1411 2943 3011 3367", "to_the_nearest_spectators_Å": ["H5–Cl(l) 2.20", "H2–Cl(l) 2.69", "C1–Cl(l) 2.97"], "structure_Å": "C1 0.00 0.00 2.11; H2 1.00 0.31 2.43; H3 -0.45 -0.61 2.90; O4 -0.85 1.19 1.98; H5 -0.45 2.01 2.35; Mo(s) 0.10 -1.25 0.21; Mo(s) -0.84 1.14 -0.20; Cl(l) -0.39 4.17 1.91; Cl(l) 2.32 2.55 1.73; Cl(l) -1.41 -2.58 1.74"}, "run_times": ["a search for a fragment's layers with the learned potential PET-MAD (80 atoms): 1,005 s on 16 vCPUs (AMD EPYC).", "anneals by molecular dynamics, and relaxations with a learned potential, and not DFT (74 atoms): 76 s on one shared H100.", "relaxations with a learned potential, and not DFT, 2 runs (74 to 79 atoms): 2 s each on one shared H100.", "rev-vdW-DF2 relaxation of a slab in our DFT code, 10 runs (74 to 79 atoms): 46 to 458 s each on 16 vCPUs (AMD EPYC, Intel Xeon).", "rev-vdW-DF2 single point on a slab in our DFT code, with a search for lower electronic states, 4 runs (74 to 79 atoms): 24 to 1,143 s each on 16 vCPUs (AMD EPYC, Intel Xeon).", "a search for a fragment's poses with the learned potential PET-MAD (69 atoms): 102 s on 16 vCPUs (AMD EPYC).", "a search for a fragment's poses among spectators with the learned potential PET-MAD (79 atoms): 457 s on 16 vCPUs (Intel Xeon).", "r²SCAN+rVV10 single point on a slab in our DFT code, with a search for lower electronic states, 2 runs (74 to 79 atoms): 142 to 666 s each on 16 vCPUs (AMD EPYC, Intel Xeon).", "optB88-vdW single point on a slab in our DFT code, with a search for lower electronic states, 2 runs (74 to 79 atoms): 40 to 54 s each on 16 vCPUs (AMD EPYC).", "RPBE single point on a slab in our DFT code, with a search for lower electronic states, 2 runs (74 to 79 atoms): 28 to 91 s each on 16 vCPUs (AMD EPYC, Intel Xeon).", "rev-vdW-DF2 force constants of an adsorbate by finite differences in our DFT code (79 atoms): 438 s on 16 vCPUs (AMD EPYC)."]}